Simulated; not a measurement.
{"title": "Hydrogen abstraction by a radical, on hydroxylated β-Ga₂O₃(010), with 5.8 terminal OH and 5.8 bridging OH per nm²: first GaEt₃ binds at O–H and loses Et as C₂H₆; and in this step the radical O takes a hydrogen from the grafted group's Et", "sort": "hydrogen abstraction by a radical", "process": "Steps of this sort occur in a plasma's half-cycle of atomic layer deposition. These molecules and this surface are one of many combinations that were calculated for comparison, and need not be a working process.", "equation": "O–GaEt₂* + O → O–GaEt(CH₂CH₂)* + OH", "notation": "A star marks what is bound to the surface. The atoms before a grafted atom count the surface's hydrogens that its ligands have taken, and it may be bonded to more. Et is ethyl.", "surface": "hydroxylated β-Ga₂O₃(010), with 5.8 terminal OH and 5.8 bridging OH per nm², carrying the product of O–H* + GaEt₃ → O–GaEt₂* + C₂H₆. Its Ga atom is bonded to one O and one OH of the face's own", "molecules": ["GaEt₃, triethylgallium (TEGa)", "O, oxygen atom"], "series": [{"series": "on several surfaces: first GaEt₃ binds at X–H and loses Et as C₂H₆; and in this step the radical O takes a hydrogen from the grafted group's Et", "what_changes": "the surface", "here": "hydroxylated β-Ga₂O₃(010), with 5.8 terminal OH and 5.8 bridging OH per nm²"}, {"series": "on hydroxylated β-Ga₂O₃(010), with 5.8 terminal OH and 5.8 bridging OH per nm²: first GaL₃ binds at O–H and loses L as HL; and in this step the radical O takes a hydrogen from the grafted group's L", "what_changes": "the ligand L", "here": "Et"}], "method": {"slab": "The slab was cut from the bulk crystal, with 6 planes, of which the lowest 2 are held. Water was split on it, at places that were sought with the learned potential PET-MAD and ranked in r²SCAN+rVV10. Its back has the same ending, which is held too. The cell has r²SCAN+rVV10's own lattice constants. For this record DFT relaxed all but the 64 held atoms of the slab's 182 (Ga₄₉C₄H₄₁O₈₈), in a periodic cell of 11.59 by 12.21 Å at 104° (1.37 nm²) that is 27.5 Å high.", "dft": "Plane-wave PAW DFT in our DFT code, with a cutoff of 540 eV (around which the plane waves fade out), the Γ point alone, Gaussian smearing of 0.01 eV and a dipole correction. Each gas is one molecule in a box, at the same cutoff. Structures were converged on r²SCAN+rVV10's own forces, to 0.03 eV/Å unless a doubt says otherwise, by our optimiser, in which a learned potential only chooses the next point. Each energy is then a single point with a search for lower electronic states, magnetic ones included. The values in HSE06-D3(BJ), rev-vdW-DF2, RPBE and ωB97M-V are such single points on r²SCAN+rVV10's structures, and not those methods' own minima or saddles. RPBE has no dispersion term, so can put a state that dispersion binds, as it does a large adsorbed molecule, far too high.", "search": "The radical was set down by rule at the 2 most open sites, and the path was sought in DFT from there. A wider search, with a learned potential, gave no path that DFT followed without other bonds changing. Another path, or another reaction altogether, may exist.", "zero_point_terms": "They are harmonic, from the vibrations of 8 atoms at and around the reacting bonds, with all the others held. Each is for r²SCAN+rVV10's own states, and needn't suit a method whose value is between others.", "warnings": "The optimiser's points go through the program's interface for dynamics, which can warn of a trajectory's energy whenever the search jumps to an unrelated structure. A real change of electronic state at a given structure shows against its single point, and is then listed as a doubt."}, "known_errors": ["This sort of step hasn't been checked against measurements. Where 17 of our saddles' energies from the gas were set against experiments, mostly for small molecules on silicon and metals, r²SCAN+rVV10 was off by 0.38 eV on average (70% of their mean size), and too low in 16. On the same structures the error was 0.30 eV (55%) in rev-vdW-DF2, 0.28 eV (51%) in RPBE.", "On our structures, mostly of non-metals, VASP's single points repeated 133 of r²SCAN+rVV10's barriers to 0.008 eV on average (1% of their mean size), and 159 reaction energies to 0.012 eV (1%). A finer k-mesh moved such values by under 0.01 eV on average (under 1%), and by 0.17 eV at most.", "Energies are electronic ones, extrapolated to no smearing, with no zero-point, thermal or entropy terms and no spin–orbit coupling. They hold for this slab and coverage, and the slab's size wasn't varied for this case."], "reacting_bonds": {"where_the_product's_search_began": "from a CH₃ bonded to one C", "bonds_to_form": ["O183–H179"], "bonds_to_break": ["C176–H179"]}, "outcome": "No path for this step was found, so the barrier is unknown. One search ended thus: “What was to leave only moved into another bond.” The product is the lowest that a separate search with the potential found, relaxed by DFT.", "values": [{"quantity": "barrier", "definition": "No path was found.", "eV": null}, {"quantity": "reaction energy", "definition": "The energy of the products apart less that of the reactants apart. It's negative where the step releases energy.", "eV": {"r²SCAN+rVV10": -0.66, "HSE06-D3(BJ)": -0.44, "rev-vdW-DF2": -0.67, "RPBE": -0.52, "ωB97M-V": -0.37}, "agreement": "The slab's 4 methods with dispersion agree on the sign, and span 0.30 eV, or 45% of r²SCAN+rVV10's value. RPBE, without dispersion, has the same sign as r²SCAN+rVV10.", "zero_point_term_to_add_eV": {"r²SCAN+rVV10": -0.12}}], "states": {"about": "All of these are r²SCAN+rVV10's, unless a key names another method. An atom's number is its place in the cell, and a bonded neighbour is any atom within about 1.3 times the sum of the covalent radii, which at a saddle can be a mere contact. Stiff vibrations are the harmonic ones above 1300 cm⁻¹, of the atoms around the reacting bonds alone. Atoms' moments are Hirshfeld's. A slab's gap and edges are those of the whole thin slab at its k-points, surface states and underside included, so they aren't the material's own. Where a molecule has no bound empty level, its LUMO is a state of its box. The dipole is the whole cell's, and is positive where its positive end is on top.", "in_order": [{"state": "the surface before the step", "is": "a minimum", "lengths_Å": {"C176–H179": 1.1}, "bonded_neighbours_Å": {"C176": "H180 1.09, H178 1.09, H179 1.10, C177 1.53", "H179": "C176 1.10"}, "bader_charges_e": {"C176": 0.04, "H179": -0.04}, "gap_eV": {"r²SCAN+rVV10": 2.6, "HSE06-D3(BJ)": 3.53}, "band_edges_from_the_vacuum_eV": {"r²SCAN+rVV10": {"highest_filled": -5.9, "lowest_empty": -3.3}, "HSE06-D3(BJ)": {"highest_filled": -6.47, "lowest_empty": -2.94}}, "dipole_e_Å": 0.08}, {"state": "the arriving gas", "is": "an atom of O", "bonded_neighbours_Å": {"O183": "none"}, "bader_charges_e": {"O183": 0.0}, "moments_muB": {"molecule": 2.0, "O183": 2.0}}, {"state": "the surface after the step", "is": "a minimum", "stiff_vibrations_per_cm": [1456, 1490, 3001, 3078, 3101, 3194], "bonded_neighbours_Å": {"C176": "H180 1.09, H178 1.09, C177 1.46"}, "bader_charges_e": {"C176": -0.18}, "moments_muB": {"cell": 1.0, "C176": 0.5}, "gap_eV": {"r²SCAN+rVV10": 1.67, "HSE06-D3(BJ)": 2.42}, "band_edges_from_the_vacuum_eV": {"r²SCAN+rVV10": {"highest_filled": -4.92, "lowest_empty": -3.25}, "HSE06-D3(BJ)": {"highest_filled": -5.36, "lowest_empty": -2.95}}, "dipole_e_Å": 0.18}, {"state": "the leaving gas", "is": "a molecule of HO", "lengths_Å": {"O183–H179": 0.97}, "stiff_vibrations_per_cm": [3714], "bonded_neighbours_Å": {"H179": "O183 0.97", "O183": "H179 0.97"}, "bader_charges_e": {"H179": 0.56, "O183": -0.56}, "moments_muB": {"molecule": 1.0, "O183": 0.96}, "homo_lumo_gap_eV": {"r²SCAN+rVV10": 2.34, "HSE06-D3(BJ)": 4.1}}]}, "structures": {"about": "Positions in Å of the reacting groups and the atoms that hold them, with the vacuum along +z. The slab is periodic in its plane, so two bonded atoms may be printed a cell apart. The minima and saddles are r²SCAN+rVV10's.", "the surface before the step": "C176 7.77 4.19 18.73; C177 8.81 5.30 18.94; H178 6.78 4.61 18.52; H179 8.01 3.52 17.90; H180 7.66 3.55 19.61", "the surface after the step": "C176 7.88 4.05 17.99; C177 8.54 5.14 18.70; H178 6.82 4.14 17.77; H180 8.27 3.04 17.98"}, "run_times": ["search for the lowest product with the learned potential PET-MAD and D3(BJ), 2 runs (183 to 190 atoms): 732 to 984 s each on 16 vCPUs (AMD EPYC).", "first guesses at the step's saddles with the learned potential PET-MAD and D3(BJ) (190 atoms): 871 s on 16 vCPUs (AMD EPYC).", "relaxations with a learned potential, and not DFT (182 atoms): 80 s on one shared H100.", "checks of the proposed structures with the learned potential PET-MAD and D3(BJ) (190 atoms): 61 s on 8 vCPUs (AMD EPYC).", "r²SCAN+rVV10 relaxation in our DFT code, with the learned potential PET-MAD choosing the steps, 11 runs (168 to 182 atoms): 39 to 1,135 s each on 16 vCPUs (AMD EPYC, Intel Xeon).", "r²SCAN+rVV10 single point in our DFT code, with a search for lower electronic states, 11 runs (168 to 182 atoms): 55 to 220 s each on 16 vCPUs (AMD EPYC, AMD EPYC 9755, Intel Xeon, Intel Xeon 6975P-C).", "r²SCAN+rVV10 relaxation of a molecule in our DFT code, with the learned potential PET-MAD choosing the steps, 3 runs (1 to 22 atoms): 26 to 44 s each on 8 vCPUs (AMD EPYC).", "r²SCAN+rVV10 single point of a molecule in our DFT code, with a search for lower electronic states, 3 runs (1 to 22 atoms): 23 to 35 s each on 8 vCPUs (AMD EPYC, AMD EPYC 9755).", "r²SCAN+rVV10 search for saddles and their ends in our DFT code, with the learned potential PET-MAD choosing the steps (183 atoms): 33,252 s on 16 vCPUs (Intel Xeon).", "rev-vdW-DF2 single point of a molecule in our DFT code, with a search for lower electronic states, 2 runs (1 to 2 atoms): 21 to 37 s each on 8 vCPUs (AMD EPYC, Intel Xeon).", "RPBE single point of a molecule in our DFT code, with a search for lower electronic states, 2 runs (1 to 2 atoms): 10 to 12 s each on 8 vCPUs (AMD EPYC, Intel Xeon).", "HSE06-D3(BJ) single point of a molecule in our DFT code, with a search for lower electronic states, 2 runs (1 to 2 atoms): 10 to 24 s each on 8 vCPUs (AMD EPYC, Intel Xeon).", "ωB97M-V single point of a molecule in our DFT code, with a search for lower electronic states, 2 runs (1 to 2 atoms): 20 to 68 s each on 8 vCPUs (AMD EPYC, Intel Xeon).", "rev-vdW-DF2 single point in our DFT code, with a search for lower electronic states, 2 runs (181 to 182 atoms): 77 to 305 s each on 16 vCPUs (AMD EPYC, Intel Xeon).", "RPBE single point in our DFT code, with a search for lower electronic states, 2 runs (181 to 182 atoms): 47 to 93 s each on 16 vCPUs (AMD EPYC, Intel Xeon).", "HSE06-D3(BJ) single point in our DFT code, with a search for lower electronic states (182 atoms): 23 s on one H200.", "ωB97M-V single point in our DFT code, with a search for lower electronic states, 2 runs (181 to 182 atoms): 41 to 42 s each on one H100.", "HSE06-D3(BJ) single point in our DFT code, with a search for lower electronic states (181 atoms): 18 s on one H100.", "r²SCAN+rVV10 force constants by finite differences in our DFT code, 2 runs (181 to 182 atoms): 952 to 1,134 s each on 16 vCPUs (Intel Xeon).", "r²SCAN+rVV10 force constants by finite differences in our DFT code, 2 runs (1 to 2 atoms): 32 to 121 s each on 8 vCPUs (AMD EPYC, Intel Xeon).", "search for the step's paths with the learned potential PET-MAD and D3(BJ) (183 atoms): 6,149 s on 16 vCPUs (AMD EPYC)."]}